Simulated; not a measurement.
{"formula": "CuZn2AlSe4", "space_group": "I-42m", "property": "point defect", "of": {"defect": "Mg on Cu's site"}, "method": {"name": "r²SCAN supercell at one k-point, searched from several starting structures in PBEsol, corrected for its size, and set against HSE06's band edges", "program": "VASP 6.6.1, with our DFT code for the band edges and the permittivity, and pydefect 0.10.1 for the correction", "known_error": "Twenty donors' levels were 0.15 eV from measured ones on average, but the seven deeper than 0.1 eV were 0.4 off and the worst 1.4; formation energies were 0.5 eV off for Schottky and Frenkel pairs, nearly all in halides, and a like calculation of neutral oxygen vacancies was 0.8 eV off."}, "notes": ["Charges from +1 to −1 were calculated, in a supercell of 48 atoms whose images lie 10.5 Å apart. There, at one mean-value k-point, away from Γ, VASP relaxed nine defect structures with PBEsol, and then, with r²SCAN, the best at each charge that the defect held. A relaxation stops, often at its first step in the second functional, once it is predicted to gain under 4 meV more in the first or 8 meV in the second, and that gain is counted. One that runs out of steps may have up to 50 meV left. The size correction (after Kumagai and Oba) uses a static permittivity of 9.3.", "Only the nearest neighbours are listed, so longer bonds may be left out.", "The remaining notes are on the crystal's structure and ground state.", "r²SCAN puts Cu's and Ag's filled d levels too high, so such a compound's gap is typically 0.6 to 1.1 eV too narrow, and can close."], "values": {"host_band_gap_eV": 2.24, "stable_charges": [1, 0], "transition_levels": [{"charges": "+1/0", "above_valence_band_eV": 2.21, "below_conduction_band_eV": 0.02, "kind": "shallow donor"}], "formation_energy_with_fermi_level_at_valence_band_top_eV": {"+1": -0.61, "0": 1.6, "-1": 4.46}, "formation_energy_with_fermi_level_in_mid_gap_eV": 0.5, "growth_for_these_energies": {"favours_the_defect": "most", "chemical_potentials_from_elements_at_0_K_eV": {"Mg": -2.15, "Cu": 0.0}, "in_equilibrium_with": ["elemental Cu", "solid ZnSe from the Materials Project", "solid MgSe from the Materials Project", "solid ZnAl₂Se₄ from the Materials Project"]}}, "structure": {"cell": {"a": 5.633, "c": 11.182}, "sites": [["Cu", "2a", 0, 0, 0], ["Zn", "4d", 0, 0.5, 0.25], ["Al", "2b", 0, 0, 0.5], ["Se", "8i", 0.2485, 0.2485, 0.3781]], "relaxed_in": "r²SCAN", "starting_structure": "a calculated one, made by putting other elements into a structure from the Materials Project or the Crystallography Open Database and relaxing it with the learned potential PET-OMat"}, "ground_state": {"method": "r²SCAN", "program": "our DFT code", "energy_above_hull_meV_per_atom": 0, "magnetic_order": "none"}, "notes_on_the_results": {"notes": ["Aligned by the mean electrostatic potential, HSE06's valence-band top lies 0.62 eV below r²SCAN's, and its conduction-band bottom 0.15 eV above r²SCAN's, whose gap is 1.47 eV with the supercell's settings. Unless it is said below, a deep level stays put while those edges move, so its depth changes by that edge's shift.", "The level (+1/0) is shallow: no deeper state of its electron was found by a search that began in PBEsol, and a hydrogen-like model with a calculated band mass of 0.15 free-electron masses binds it by roughly 0.024 eV. No negative state was found to be stable in the gap (though the crossing (+1/−1) lies only 0.30 eV inside the conduction band).", "At a charge of +1, it has 4 Se at 2.53 Å, where Cu had 4 Se at 2.42 Å.", "At a charge of −1 it or the atoms near it can rearrange, but the best such structure that was found misses being stable by 0.62 eV where it comes nearest: it has 4 Se at 2.54 to 2.66 Å and 1 Zn at 2.68 Å, where Cu had 4 Se at 2.42 Å, and lies 0.3 Å off the site, and one Zn atom has moved 1.4 Å towards the defect's site.", "At a charge of −1 the extra electrons spread widely from each of the search's usual starting structures that settled in PBEsol, whose conduction band lies too low. So four distorted starting structures were relaxed again at a k-point where that band lies 0.65 eV higher. The lowest structure that kept those electrons localised was relaxed in r²SCAN at the usual k-point, and kept them there too.", "With the Fermi level less than 0.61 eV above the valence-band top its energy is below zero, so it would form until it had pushed the Fermi level back."]}, "run_times": {"this_property": ["Our DFT code, r²SCAN single point (8 atoms, 75 k-points): 11 s on 4 vCPUs (AMD EPYC).", "Our DFT code, HSE06 single point (8 atoms, 75 k-points): 30 s on 16 vCPUs (AMD EPYC).", "Our DFT code, r²SCAN single point with band energies (8 atoms, 5×5×5 k-mesh, bands at 4 k-points): 12 s on 4 vCPUs (AMD EPYC).", "Our DFT code, r²SCAN DFPT Γ-point phonons, permittivity and Born charges with their ground state (8 atoms, 147 k-points, further k-points of its own for the field's response): 46 s on 16 vCPUs (AMD EPYC).", "pydefect, finite-size charge corrections, 9 runs: 2 s each on 4 vCPUs (AMD EPYC), summing to 18 s.", "Its runs, timed or not, include those on the perfect crystal, and any on an element, but not those behind its hull of competing phases."]}}